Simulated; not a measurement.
{"formula": "Ag2FeSiS4", "space_group": "Pc", "property": "surface energy and band edges", "of": {"face": "(0 1 1)", "terminations": ["Ag, with S at 0.09 Å beneath it as cut", "Ag, with S at 0.16 Å beneath it as cut"]}, "method": {"name": "r²SCAN on a slab", "program": "dft"}, "notes": ["The cut breaks 6.1 Ag–S (2.55 to 2.61 Å) and 3.0 Fe–S (2.32 to 2.34 Å) bonds per nm², for the two new faces together.", "The slab's two sides differ, so its energy and stress are their means, and any pair of numbers is in the order of the terminations.", "The slab is bare and stoichiometric. A learned potential (PET-OMat) chose its cut.", "The remaining notes are on the crystal's structure and ground state.", "r²SCAN can choose the wrong magnetic order, or give one to a crystal that really has none."], "caution": "Some of these results are doubtful; see the notes after them.", "structure": {"cell": {"a": 6.437, "b": 6.606, "c": 10.09, "beta": 129.03}, "sites": [["Ag", "2a", 0, 0.1491, 0], ["Ag", "2a", 0.2367, 0.3215, 0.7456], ["Fe", "2a", 0.7462, 0.3177, 0.2402], ["Si", "2a", 0.5014, 0.1857, 0.4941], ["S", "2a", 0.153, 0.1982, 0.4773], ["S", "2a", 0.4119, 0.3169, 0.2699], ["S", "2a", 0.6131, 0.1238, 0.0068], ["S", "2a", 0.8217, 0.3407, 0.7207]], "relaxed_in": "r²SCAN", "starting_structure": "a calculated one from the Materials Project", "slab": {"atoms": 128, "thickness_A": 20.2, "surface_cell": {"a": 12.06, "b": 12.15, "gamma": 64.3}}}, "values": {"mean_surface_energy_J_per_m2": null, "ionisation_energy_eV": null, "electron_affinity_eV": null}, "ground_state": {"method": "r²SCAN", "program": "dft", "energy_above_hull_meV_per_atom": 6, "magnetic_order": "antiferromagnetic"}, "notes_on_the_results": {"notes": ["As cut, the slab has an electric field inside, from a polar cut or from charge that passes between its sides, and it wasn't relaxed. Another termination of this face needn't have one. Such a field tilts a slab's levels, and makes its energy depend on its thickness. So its figures are unreliable, and none is given as a value.", "The remaining notes are on the crystal's structure and ground state.", "Without a U, the gap in r²SCAN of a compound with moments on an open d shell can be several times too narrow."], "on_the_method": {"known_error": "None applies, since it gives no value."}}, "run_times": {"this_property": ["The learned potential PET-OMat, first guess at the structure, which DFT may not use (32 atoms): 9 s on 4 vCPUs (AMD EPYC).", "The learned potential PET-OMat, screening and relaxations of candidate slabs, 4 runs: from 1.7 min (at most 96 atoms, 1 face) to 7.6 min (at most 195 atoms, 7 faces) on 16 vCPUs (AMD EPYC), summing to 17 min.", "r²SCAN single point, 18 runs (spin-polarised): from 41 s (32 atoms, 54 k-points) to 16 min (128 atoms, 9 k-points, cell with vacuum) on 16 vCPUs (AMD EPYC), summing to 93 min.", "r²SCAN single point, 7 runs (spin-polarised, cell with vacuum): from 7.7 min (128 atoms, 9 k-points) to 78 min (128 atoms, 25 k-points) on 32 vCPUs, summing to 2.4 h.", "r²SCAN relaxation in a fixed cell, 8 runs (spin-polarised, cell with vacuum): from 2.6 min (64 atoms, 8 k-points, 5 steps) to 7.5 min (96 atoms, 9 k-points, 5 steps) on 16 vCPUs (AMD EPYC), summing to 39 min.", "r²SCAN relaxation in a fixed cell, 2 runs (96 atoms, 18 k-points, spin-polarised, cell with vacuum, 6 steps): 7.3 to 8.8 min each on 32 vCPUs (AMD EPYC).", "r²SCAN single point with band energies (128 atoms, 9 k-points, bands at 14 k-points, spin-polarised, cell with vacuum): 14 min on 32 vCPUs (AMD EPYC).", "r²SCAN single point with band energies, 3 runs (spin-polarised): from 17 s (32 atoms, 12 k-points, bands at 1 k-point) to 6.8 min (96 atoms, 9 k-points, bands at 14 k-points, cell with vacuum) on 16 vCPUs (AMD EPYC), summing to 7.7 min.", "HSE06 single point with band energies (32 atoms, 12 k-points, bands at 4 k-points, spin-polarised): 2.0 min on 32 vCPUs (AMD EPYC).", "HSE06 single point, out of memory (96 atoms, 4 k-points, spin-polarised, cell with vacuum): 24 s on 16 vCPUs (AMD EPYC).", "HSE06 single point (64 atoms, 4 k-points, spin-polarised, cell with vacuum): 2.1 h on 32 vCPUs (AMD EPYC).", "HSE06 single point, unfinished, 2 runs (64 atoms, 8 k-points, spin-polarised, cell with vacuum): 5.0 h each on 32 vCPUs (AMD EPYC).", "HSE06 single point, with its SCF unconverged (64 atoms, 8 k-points, spin-polarised, cell with vacuum): 16 min on 32 vCPUs (AMD EPYC).", "Together these used 532 vCPU-hours.", "These runs were for 5 cuts of its faces together."]}}